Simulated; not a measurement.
{"formula": "TlSc3(BO3)4", "space_group": "R32", "property": "band gap", "method": {"name": "HSE06, without phonons or spin–orbit coupling, but for the values that name the coupling", "program": "dft", "known_error": "In our tests on 150 semiconductors to which it gave 1 to 4 eV, HSE06 missed the measured gap by 0.3 eV on average, and was up to about 1 eV too narrow in ionic ones."}, "notes": ["The change that spin–orbit coupling makes to the gap is from HSE06 made self-consistent with it."], "values": {"band_gap_eV": 2.82, "gap_type": "direct", "valence_top_at": "Γ", "conduction_bottom_at": "Γ", "least_direct_gap_eV": 2.82, "band_gap_with_spin_orbit_eV": 2.83, "least_direct_gap_with_spin_orbit_eV": 2.83}, "structure": {"cell": {"a": 9.768, "c": 7.836}, "sites": [["Tl", "3a", 0, 0, 0], ["Sc", "9d", 0.546, 0, 0], ["B", "3b", 0, 0, 0.5], ["B", "9e", 0.4571, 0, 0.5], ["O", "9e", 0.5962, 0, 0.5], ["O", "9e", 0.8597, 0, 0.5], ["O", "18f", 0.0162, 0.2069, 0.1745]], "relaxed_in": "r²SCAN", "starting_structure": "a calculated one from the Alexandria database"}, "ground_state": {"method": "r²SCAN", "program": "dft", "energy_above_hull_meV_per_atom": 21, "band_gap_eV": 1.69, "band_gap_with_spin_orbit_eV": 1.71, "magnetic_order": "none"}, "run_times": {"this_property": ["HSE06 single point with band energies, 2 runs (20 atoms): 27 s (3×3×3 k-mesh, bands at 1 k-point) and 38 s (54 k-points, bands at 2 k-points) on 16 vCPUs (Intel Xeon).", "HSE06+SOC single point with band energies (20 atoms, 3×3×3 k-mesh, bands at 1 k-point): 3.1 min on 16 vCPUs (Intel Xeon).", "Together these used 67 vCPU-minutes."]}}